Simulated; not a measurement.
{"material": "amorphous Al₈₀B₂₀ oxynitride with 24% N", "nominal_atomic_percent": {"Al": 34.2, "B": 8.55, "N": 13.74, "O": 43.51}, "how_its_cells_were_made": "The learned potential PET-MAD-S 1.6 cooled 6 melts of about 101 atoms (starting temperature 3500 to 4200 K) at 96 to 120 K/ps, with its pressure corrected to DFT's, to 45% of their starting temperature, and then to 300 K in a few ps. VASP, in r²SCAN+rVV10 without spin, then relaxed each glass's atoms and volume at 0 K. Springs kept the hot anions from pairing. So fast a quench leaves more disorder than a real glass has, and the composition may really crystallise or unmix.", "caution": "Some of these results are doubtful; see the notes after them.", "cell": "Number 1 of 6. One cell's values scatter about the glass's.", "atoms_in_the_cell": {"Al": 35, "B": 9, "N": 14, "O": 45}, "structure": {"method": "A learned potential's quench, last relaxed in r²SCAN+rVV10 by our DFT code.", "cubic_cell_side_angstrom": 10.347, "positions_angstrom": {"Al": [[9.29, 7.64, 6.05], [2.55, 3.14, 2.09], [5.43, 3.88, 6.05], [5.85, 8.9, 2.19], [3.69, 8.54, 0.5], [8.07, 0.28, 5.55], [10.13, 5.73, 7.7], [7.15, 4.82, 8.46], [9.65, 4.72, 4.86], [8.57, 3.01, 7.1], [8.44, 9.5, 3.27], [0.91, 3.95, 9.75], [2.7, 5.88, 1.25], [0.54, 9.47, 4.5], [6.87, 0.38, 7.95], [8.41, 7.97, 9.22], [5.91, 6.11, 0.4], [5.81, 2.2, 9.74], [2.88, 9.24, 7.95], [8.41, 0.24, 0.22], [2.6, 4.12, 7.29], [6.92, 1.52, 2.5], [3.34, 7.95, 3.64], [9.92, 2.44, 1.48], [0.67, 10.11, 10.0], [5.14, 9.18, 5.67], [5.63, 7.91, 8.47], [6.46, 4.66, 3.38], [2.2, 5.16, 4.28], [1.18, 2.42, 5.87], [8.0, 4.07, 0.83], [4.08, 1.37, 6.85], [4.44, 6.33, 6.0], [8.1, 6.87, 2.0], [1.11, 8.42, 2.02]], "B": [[7.14, 5.83, 5.23], [3.76, 4.09, 0.02], [5.27, 2.03, 4.16], [0.96, 1.59, 3.64], [1.64, 1.57, 8.31], [1.98, 7.43, 6.14], [4.55, 0.98, 1.85], [2.21, 6.53, 8.67], [0.19, 6.05, 2.8]], "N": [[1.08, 6.58, 1.9], [4.77, 2.31, 5.43], [2.45, 2.24, 7.28], [2.36, 4.06, 0.49], [0.98, 0.95, 4.8], [7.02, 5.35, 1.79], [9.08, 9.21, 5.1], [2.85, 6.75, 5.08], [0.9, 2.48, 2.67], [1.44, 5.21, 8.39], [5.74, 5.45, 4.96], [6.38, 6.33, 8.97], [1.7, 0.18, 8.56], [2.35, 7.44, 7.54]], "O": [[8.2, 2.62, 1.85], [6.97, 3.69, 9.82], [5.57, 7.8, 0.79], [8.94, 4.48, 8.13], [7.66, 6.84, 5.87], [3.46, 7.41, 1.98], [8.52, 7.1, 0.36], [5.33, 1.32, 8.14], [0.54, 4.92, 3.63], [6.89, 3.74, 7.03], [7.46, 10.22, 1.69], [4.92, 8.61, 4.01], [5.3, 0.87, 3.37], [10.13, 5.97, 5.96], [0.93, 8.23, 5.78], [7.93, 0.85, 3.9], [4.42, 5.17, 0.62], [3.39, 1.67, 2.01], [4.51, 9.91, 1.51], [9.39, 9.38, 9.7], [3.14, 4.59, 2.96], [3.74, 9.99, 6.5], [7.92, 4.79, 4.55], [5.63, 1.7, 1.13], [4.32, 3.22, 9.52], [1.97, 4.02, 5.58], [9.84, 3.21, 5.86], [10.07, 9.33, 2.67], [1.85, 9.18, 0.61], [4.19, 4.83, 6.97], [8.27, 1.29, 7.02], [1.98, 8.98, 3.51], [9.8, 3.96, 0.49], [7.3, 8.14, 2.93], [7.05, 9.0, 8.55], [7.36, 1.14, 9.52], [9.39, 7.32, 7.89], [0.69, 2.43, 8.88], [6.1, 2.97, 3.46], [9.32, 6.52, 3.18], [10.01, 0.98, 0.59], [2.68, 6.8, 9.91], [5.13, 7.75, 6.73], [4.2, 8.84, 9.11], [6.49, 10.14, 6.19]]}}, "density": {"method": "The volume that VASP's r²SCAN+rVV10 gave after the learned potential's quench.", "known_error": "It was 4% from the measured density (root mean square) in 45 oxide glasses and dense films.", "g_per_cm3": 2.93}, "thermal_conductivity": {"method": "Calculated by the harmonic theory of Allen and Feldman, in r²SCAN+rVV10 without spin, by our plane-wave PAW DFT code. That relaxed the cell's atoms again at its volume, to 0.003 eV/Å, and found its force constants by perturbation theory, at 500 eV and Γ. They were interpolated to 4×4×4 wavevectors, with the long-ranged forces of the Born charges. A mode's diffusivity sums its couplings to the others by the heat flux, and we gave that sum's delta function a Gaussian's standard deviation of 1.6 meV, which is four spacings of the lower half of the modes. The modes have Bose–Einstein statistics, and the structure is frozen at every temperature. Anharmonicity, the long free paths of sound waves, any electrons' heat and a film's interfaces are left out.", "known_error": "It usually reads low, and it failed its check on films. For about 55 bulk oxide glasses at room temperature, it gave a median 0.8 of the measured value, and 0.65 to 1.1 for eight in ten. About a quarter of those were measured as diffusivities, which we multiplied by our own heat capacities. For 19 oxide and nitride films the median was 0.8 too, but that range was 0.5 to 1.6, and it predicted the changes between one laboratory's films no better than assuming none. In–Zn and In–Ga–Zn oxides read 0.45 to 0.75, and no oxide of Hf or Zr could be checked. Other temperatures are nearly unchecked, and the cold values can be much lower still, as Si₃N₄'s was at 100 K.", "at_300_k_w_per_m_k": 1.35, "along_x_y_and_z_at_300_k_w_per_m_k": [1.31, 1.43, 1.32], "by_temperature_w_per_m_k": {"100 K": 0.529, "150 K": 0.835, "200 K": 1.06, "250 K": 1.23, "300 K": 1.35, "400 K": 1.51, "500 K": 1.6, "600 K": 1.66}}, "dielectric_response": {"method": "Perturbation theory in r²SCAN+rVV10 by our DFT code, on a shifted 2×2×2 mesh, with the ions' part from the harmonic modes at Γ. One soft mode can dominate that part in a cell.", "known_error": "These weren't themselves checked against measurements. In 356 oxide cells both constants were a median 2% above those of a method in VASP, whose static constant erred by about 25% against measured oxides. That one was 1.6 to 1.8 times too high for five of nine films with much La or Zr, and only 0.4 to 0.6 of the four highest measured constants, those of Nb₂O₅, SrTa₂O₆, LaLuO₃ and a bismuth borate.", "electronic_dielectric_constant": 3.03, "static_dielectric_constant": 9.11, "mean_born_charges_e": {"Al": 2.74, "B": 1.98, "N": -2.09, "O": -1.87}}, "notes_on_the_results": {"caution": ["In this cell, as last relaxed in r²SCAN+rVV10 by our DFT code, boron has only two neighbours within 2 Å at 1 of 9 sites. The learned potential's fast quench often leaves such atoms, which a real glass needn't have. In r²SCAN+rVV10, cells with them typically have a harmonic mode at 1,800 to 2,100 cm⁻¹, which cells without them lack."]}, "run_times": ["r²SCAN+rVV10 relaxation, perturbation theory with a field and Allen–Feldman sums in our DFT code (103 atoms): 345 s on 16 vCPUs (AMD EPYC)."]}